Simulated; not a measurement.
{"formula": "K3ScV2O8", "space_group": "P-3m1", "property": "elastic stiffness", "method": {"name": "r²SCAN, from the stresses under strains of about 1% with the atoms relaxed, at 0 K", "program": "dft", "known_error": "In our tests of r²SCAN on semiconductors and insulators without moments, the bulk modulus was typically 6% from the measured one (167 crystals), and the shear modulus 4%, mostly too high (57)."}, "notes": ["The constants are the independent ones, in Voigt's notation, with x along a and y in the plane of a and b.", "The first three moduli are a polycrystal's, as Hill's means of Reuss's and Voigt's bounds, and they give the sound speeds and the Debye temperature. The hydrostatic bulk modulus is a single crystal's, in the limit of zero pressure. The minimum conductivity is Cahill's estimate of what vibrations alone would carry in the same solid fully disordered, at high temperature, and isn't the crystal's.", "An elastically stable crystal can still have unstable vibrations.", "The remaining notes are on the crystal's structure and ground state.", "In a chromate or an alkali metal's vanadate, the gap in r²SCAN can be too wide, as four were by 15 to 23% in our tests."], "structure": {"cell": {"a": 5.755, "c": 7.422}, "sites": [["K", "1a", 0, 0, 0], ["K", "2d", "1/3", "2/3", 0.317], ["Sc", "1b", 0, 0, 0.5], ["V", "2d", "1/3", "2/3", 0.7502], ["O", "2d", "1/3", "2/3", 0.9718], ["O", "6i", 0.1704, 0.8296, 0.6681]], "relaxed_in": "r²SCAN", "starting_structure": "a measured one from the Crystallography Open Database"}, "values": {"bulk_modulus_GPa": 56.4, "shear_modulus_GPa": 33.8, "young_modulus_GPa": 84.5, "poisson_ratio": 0.25, "elastically_stable": true, "elastic_constants_GPa": {"C11": 141, "C12": 38.8, "C13": 17.1, "C33": 95.2, "C44": 19.3, "C14": -6.2}, "density_g_per_cm3": 3.06, "hydrostatic_bulk_modulus_GPa": 54.8, "bulk_modulus_bounds_GPa": [54.8, 58.1], "shear_modulus_bounds_GPa": [29.4, 38.1], "universal_anisotropy_index": 1.5, "bulk_over_shear_modulus": 1.67, "young_moduli_along_x_y_z_GPa": [125, 125, 91.9], "linear_compressibilities_along_x_y_z_per_TPa": [4.73, 4.73, 8.8], "longitudinal_sound_speed_km_per_s": 5.76, "transverse_sound_speed_km_per_s": 3.32, "mean_sound_speed_km_per_s": 3.69, "debye_temperature_K": 443, "minimum_lattice_thermal_conductivity_W_per_m_K": 1.1}, "ground_state": {"method": "r²SCAN", "program": "dft", "energy_above_hull_meV_per_atom": 0, "magnetic_order": "none"}, "run_times": {"this_property": ["r²SCAN relaxation in a fixed cell for the elastic constants, 4 runs (14 atoms, 100 k-points): from 12 s (5 steps) to 26 s (7 steps) on 16 vCPUs (AMD EPYC), summing to 68 s.", "r²SCAN relaxation in a fixed cell for the elastic constants (14 atoms, 100 k-points, 1 step): 11 s on 4 vCPUs (AMD EPYC).", "Together these used 19 vCPU-minutes."]}}